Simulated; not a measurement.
{"formula": "SrAcAsSe", "space_group": "R3m", "property": "refractive index and optical absorption", "method": {"name": "r²SCAN+rVV10 by independent particles, moved to HSE06's gap, without excitons, local fields, phonons or spin–orbit coupling", "program": "dft", "known_error": "In our tests on 54 crystals with direct gaps over 1.2 eV, it missed the refractive index measured below the gap by 3% on average, while Abbe numbers were about a quarter too high, and absorption near the edge was often only half the measured."}, "notes": ["The onsets share the error of HSE06's gap. In our tests on 150 semiconductors to which it gave 1 to 4 eV, HSE06 missed the measured gap by 0.3 eV on average, and was up to about 1 eV too narrow in ionic ones.", "Coordinates of k are in the reciprocal axes of the conventional cell.", "The remaining notes are on the crystal's structure and ground state.", "The gap in r²SCAN+rVV10 is typically 20 to 30% too narrow, by our tests."], "caution": "Some of these results are doubtful; see the notes after them.", "structure": {"cell": {"a": 4.505, "c": 21.897}, "sites": [["Sr", "3a", 0, 0, 0], ["Ac", "3a", 0, 0, 0.4929], ["As", "3a", 0, 0, 0.7496], ["Se", "3a", 0, 0, 0.2478]], "relaxed_in": "r²SCAN+rVV10", "starting_structure": "a calculated one from the Alexandria database"}, "values": {"refractive_index_at_long_wavelengths": 2.68, "electronic_permittivity": 7.21, "refractive_index_at_589_nm": 3.19, "refractive_index_at_589_nm_by_polarisation": {"across c": 3.19, "along c": 3.21}, "birefringence_at_long_wavelengths": 0.081, "birefringence_at_589_nm": 0.023, "abbe_number": null, "onset_of_direct_absorption_at_1_per_μm_eV": 1.76, "onset_above_band_gap_eV": 0.26, "onset_of_direct_absorption_at_10_per_μm_eV": 2.09, "direct_absorption_at_589_nm_per_μm": 10, "efficiency_of_an_ideal_solar_cell_0.5_μm_thick_by_direct_absorption_percent": 22.5}, "ground_state": {"method": "r²SCAN+rVV10", "program": "dft", "energy_above_hull_meV_per_atom": 58, "magnetic_order": "none"}, "notes_on_the_results": {"notes": ["Every transition is moved up by 0.35 eV, which makes the least direct gap 1.76 eV, as in HSE06. The band gap in HSE06 is 1.50 eV, and without phonons nothing is absorbed between the two.", "The transition across r²SCAN+rVV10's least direct gap, at the zone-boundary point k = (0, 0.5, 1), is allowed: its Kane energy 2|p|²/m is 1.01 eV, as a mean over polarisations (1.5 across c and 0.00 along c).", "Some polarisation reaches 1 per μm at 1.76 eV, and at 1.96 eV all of them do, a spread of 0.20 eV. By axis, it is first reached at 1.76 eV across c and 1.96 eV along c.", "Up to 9 eV, the mean ε₂, smoothed by 0.1 eV, has peaks of 5.7 at 3.3 eV and 8.8 at 6.2 eV.", "Light of 589 nm lies above the direct gap, so the index there is the real part of a complex one, which we haven't tested and which can change fast with the wavelength. The mean index doesn't rise from 656 nm to 486, where it is 3.20 and 3.03, so it has no Abbe number.", "Sunlight (AM1.5G) offers 28.8 mA/cm² above the band gap of 1.50 eV, of which a film 500 nm thick on a mirror, with no reflection at its front, absorbs 20.4 by direct transitions. With only the radiative loss of a perfect absorber with that gap, a film's efficiency would be 22.5%.", "Spin–orbit coupling, which is left out, narrows the least direct gap by 0.08 eV, and may move the onsets by as much."]}, "run_times": {"this_property": ["HSE06 single point with band energies (4 atoms, 108 k-points, bands at 2 k-points): 13 s on 16 vCPUs (AMD EPYC).", "r²SCAN+rVV10 single point with independent-particle optics, 2 runs (4 atoms, 196 k-points): 38 s (1 k-point for the optics, 25 empty bands) and 8.2 min (40 empty bands, k·p interpolation between the k-points) on 4 vCPUs (Intel Xeon).", "Together these used 39 vCPU-minutes."]}}